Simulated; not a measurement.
{"formula": "Y2FeSi", "space_group": "Amm2", "property": "Bader charges", "method": {"name": "r²SCAN, with Bader's analysis of the density", "program": "our DFT code", "known_error": "In our tests on over 100 crystals, our DFT code's and VASP's mean charges of an element differed by 0.01 e in the median, and by about 0.3 e at most, in perchlorates, where our DFT code's match a calculation with all the electrons."}, "notes": ["Sites are numbered by element in the order of the structure's list, and are given only where an element's atoms differ by 0.05 e or more.", "A Bader charge is not an oxidation state: in a salt it's usually smaller, and in an alloy it also counts how the atoms share the space.", "Our own script averages the atoms' charges, and gives any maximum of the density on a bond between two like atoms of a non-metal or metalloid to those atoms.", "Electrons between the atoms, as in an electride, count as an atom's unless the density has a maximum there.", "The remaining notes are on the crystal's structure and ground state.", "r²SCAN puts the magnetic metals Cr, Fe and Co too low in energy beside many of their compounds, so one that has been made can seem unstable, most of all where that element is among its competing phases.", "r²SCAN can give a metal moments that are too large, or that the real one lacks, and can choose the wrong order."], "structure": {"cell": {"a": 4.071, "b": 4.027, "c": 10.883}, "sites": [["Y", "2a", 0, 0, 0], ["Y", "2b", 0.5, 0, 0.2854], ["Fe", "2a", 0, 0, 0.7037], ["Si", "2b", 0.5, 0, 0.5761]], "relaxed_in": "r²SCAN", "starting_structure": "a calculated one from the Alexandria database"}, "values": {"mean_charges_e": {"Y": 1.51, "Fe": -1.22, "Si": -1.79}, "charges_of_unlike_sites_e": {"Y1": 1.54, "Y2": 1.48}, "mean_basin_volumes_Å3": {"Y": 17.6, "Fe": 25.6, "Si": 28.4}}, "ground_state": {"method": "r²SCAN", "program": "our DFT code", "energy_above_hull_meV_per_atom": 100, "magnetic_order": "ferromagnetic"}, "run_times": {"this_property": ["Our DFT code, r²SCAN single point with Bader charges (4 atoms, 2,304 k-points, spin-polarised): 24 s on 16 vCPUs (AMD EPYC)."]}}